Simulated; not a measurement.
{"material": "P6/mmm ZrB₂(11-20) on Cmcm ZrGe₂(010)", "family": "joints between two conductors", "design": {"substrate": "ZrGe2", "film": "ZrB2", "fit": 1}, "method": "One abrupt interface between two stoichiometric slabs in vacuum, at 0 K, with the film strained to the substrate. Indices are on the axes of each space group's standard setting. Each crystal was relaxed beforehand in r²SCAN+rVV10 in VASP. The learned potential PET-MAD ranked its faces and endings, and with D3 chose the arrangement, and but for magnetic metals and some other magnets set the film's thinning and inner displacements and each slab's far face, which DFT holds as they are. r²SCAN+rVV10 in our DFT code (PAW, 480 eV, dipole correction) relaxed up to 6 Å on each side of the interface, and the same atoms of each slab alone, for up to three pairs of endings. The values are those of the pair with the highest work of separation less the cost of its two cuts, which is the potential's less what the bare slabs gain in DFT.", "check_against_measurements": {"summary": "The works were compared with published values for 30 pairs. The 6 pairs of solid elements, whose values rest on estimated surface energies, were 0.27 J/m² off (root mean square), but the 24 of a metal on a carbide, nitride or boride, mostly measured as liquid drops and then raised by 28% (the median by which the solid metals' calculated surface energies exceed their liquids' measured surface tensions), were 1.3 J/m² too high on average, and their differences hardly beat predicting none (1.15 against 1.26 J/m²). The work functions of 41 faces, nearly all of elements, were 0.31 eV off, and 0.11 eV too low on average. Works between other compounds, and the distance, are unchecked. About a fifth of the library was added after this comparison: most of its magnets, ordered alloys and semimetals, every crystal of over 24 atoms, and those with Pr, Nd or a noble gas.", "properties": {"work of separation": {"bar": "missed, with an error in a change of 1.18 J/m², against a bar of 0.45 and 1.44 for predicting no change", "least_change_taken_as_resolved": "1.45 J/m²"}, "contact potential": {"bar": "missed, with an error in a change of 0.41 eV, against a bar of 0.30 and 0.82 for predicting no change", "least_change_taken_as_resolved": "0.45 eV"}}}, "warnings": ["Nothing tests how far the two crystals would react in time, or whether this interface could be grown. Other faces, endings or oxygen contents can give very different values."], "substrate": {"formula": "ZrGe2", "space_group": "Cmcm", "lattice_lengths_A": [3.81, 15.131, 3.762], "face": "(010)", "cells_in_the_ending": 1, "outer_planes_before_relaxing": "Ge₂, Zr at 2.2 Å, Ge at 2.9 Å", "on_the_relaxed_bare_face": "each element's outermost atom lies at a depth of 0.0 Å for Ge and 2.3 Å for Zr", "bare_work_function_eV": 5.3}, "film": {"formula": "ZrB2", "space_group": "P6/mmm", "lattice_lengths_A": [3.165, 3.165, 3.547], "face": "(11-20)", "cells_in_the_ending": 1, "outer_planes_before_relaxing": "ZrB₂, ZrB₂ at 1.6 Å", "on_the_relaxed_bare_face": "each element's outermost atom lies at a depth of 0.0 Å for Zr and 0.2 Å for B", "note": "The lattice lengths are the unstrained crystal's, and the bare levels the strained film's.", "bare_work_function_eV": 4.01}, "fit": "3 cells of ZrB₂(11-20) on 4 of ZrGe₂(010), with [1-100] along [101], in 57.3 Å² and 120 atoms; the film is strained by +0.8% and −2.4% in the plane and −0.1% along its normal", "values": {"work_of_separation_J_per_m2": 3.34, "shortest_distance_across_A": 2.15, "contact_potential_eV": -1.29}, "standard_errors": {"work_of_separation_J_per_m2": 0.11, "contact_potential_eV": 0.8, "shortest_distance_across_A": 0.02}, "definitions": {"work_of_separation_J_per_m2": "The energy to part the interface into two relaxed slabs, with the film still strained.", "shortest_distance_across_A": "The shortest distance between an atom of the substrate and one of the film.", "contact_potential_eV": "The film's work function less the substrate's, on the bare faces that join.", "standard_errors": "Rough allowances for tied endings, a field in a slab, charge in r²SCAN's bands or a semimetal's gap on the k-mesh. They aren't statistical, and leave out the method's own error."}, "search": ["the learned potential PET-MAD, with D3's dispersion, relaxed 30 placings of 3 pairs of endings, and has a work of separation of 3.32 J/m² for this one", "ZrGe₂ ends, before relaxing and in one cell of its face, in Ge₂, Zr at 2.2 Å, Ge at 2.9 Å", "ZrB₂ ends, before relaxing and in one cell of its face, in ZrB₂, ZrB₂ at 1.6 Å"], "other_endings": ["in the same DFT with ZrGe₂ ending in Zr, Ge at 0.7 Å, Ge at 2.5 Å, which ranks 0.04 J/m² behind: contact potential +0.32 eV and work of separation 3.29 J/m², with a bare work function of 3.69 eV for ZrGe₂ and B–Ge nearest across (its joined cell's furthest atom, of Ge, moved 1.12 Å)", "in the same DFT with ZrGe₂ ending in Ge, Zr at 0.7 Å, Ge₂ at 2.9 Å, which ranks 0.16 J/m² behind: contact potential −0.28 eV and work of separation 3.13 J/m², with a bare work function of 4.29 eV for ZrGe₂ and B–Ge nearest across (its joined cell's furthest atom, of Ge, moved 0.26 Å)", "another pair of endings ties with the first, in this ranking or in the potential's alone, so its values could have come first"], "bonding": "shortest distance across 2.15 Å (B–Ge, the film's atom first); contacts within 1.17 times their covalent radii and 0.7 Å of both atoms' shortest: B–Ge 10.5 per nm² at 2.15–2.30 Å, Zr–Ge 10.5 per nm² at 2.74–2.79 Å", "structure": {"cell_A": [[3.762, 3.81, 0.0], [-7.525, 7.62, 0.0], [0.0, 0.0, 40.32]], "symbols": "Zr Ge Ge Zr Ge Ge Zr Ge Ge Zr Ge Ge Zr Ge Ge Zr Ge Ge Zr Ge Ge Zr Ge Ge Zr Ge Ge Zr Ge Ge Zr Ge Ge Zr Ge Ge Zr Ge Ge Zr Ge Ge Zr Ge Ge Zr Ge Ge Zr B B Zr B B Zr B B Zr B B Zr B B Zr B B Zr B B Zr B B Zr B B Zr B B Zr B B Zr B B Zr B B Zr B B Zr B B Zr B B Zr B B Zr B B Zr B B Zr B B Zr B B Zr B B Zr B B Zr B B", "substrate_atoms": 48, "positions_from_the_learned_potential_A": [[-0.94, 3.81, 7.33], [-2.82, 5.71, 7.23], [-0.94, 5.71, 9.36], [-2.82, 7.62, 10.16], [-2.82, 5.72, 12.31], [-0.94, 3.81, 12.32], [-0.94, 5.72, 14.5], [-2.82, 3.81, 15.23], [-0.9, 3.77, 17.03], [-2.79, 5.68, 17.56], [-2.78, 7.63, 19.56], [-1.06, 5.83, 19.94], [-0.94, 7.62, 7.33], [-2.82, 9.52, 7.23], [-4.7, 5.71, 9.36], [-6.58, 7.62, 10.16], [-2.82, 9.52, 12.31], [-0.94, 7.62, 12.32], [-4.7, 5.72, 14.5], [-2.82, 7.62, 15.23], [-0.93, 7.6, 16.91], [-2.85, 9.57, 17.64], [-6.48, 7.44, 19.98], [-4.71, 5.68, 19.58], [-4.7, 7.62, 7.33], [0.94, 1.9, 7.23], [-4.7, 9.52, 9.36], [0.94, 3.81, 10.16], [0.94, 1.9, 12.31], [-4.7, 7.62, 12.32], [-4.7, 9.52, 14.5], [-6.58, 7.62, 15.23], [-4.71, 7.64, 16.96], [0.96, 1.9, 17.92], [0.82, 3.9, 20.06], [-4.51, 9.42, 19.98], [2.82, 3.81, 7.33], [0.94, 5.71, 7.23], [-0.94, 1.9, 9.36], [-2.82, 3.81, 10.16], [0.94, 5.72, 12.31], [2.82, 3.81, 12.32], [-0.94, 1.9, 14.5], [0.94, 3.81, 15.23], [2.8, 3.85, 17.01], [0.94, 5.71, 17.85], [-2.94, 3.93, 19.94], [-1.03, 2.03, 20.06], [3.07, 3.57, 33.09], [0.52, 3.52, 32.94], [-0.66, 2.33, 32.94], [1.19, 1.66, 31.46], [-1.33, 1.65, 31.47], [1.19, 4.2, 31.47], [3.07, 3.56, 29.89], [0.56, 3.56, 29.87], [-0.69, 2.29, 29.87], [1.18, 1.66, 28.3], [-1.33, 1.66, 28.3], [1.19, 4.2, 28.3], [3.07, 3.56, 26.73], [0.56, 3.56, 26.74], [-0.69, 2.29, 26.74], [1.19, 1.65, 25.17], [-1.32, 1.66, 25.18], [1.19, 4.2, 25.18], [3.06, 3.57, 23.62], [0.56, 3.55, 23.6], [-0.68, 2.29, 23.6], [1.15, 1.69, 21.97], [-1.35, 1.62, 22.13], [1.23, 4.22, 22.12], [0.56, 6.11, 33.09], [-1.98, 6.06, 32.94], [-3.17, 4.87, 32.94], [-1.32, 4.2, 31.46], [-3.84, 4.19, 31.47], [-1.32, 6.74, 31.47], [0.56, 6.1, 29.89], [-1.95, 6.1, 29.87], [-3.2, 4.83, 29.87], [-1.32, 4.2, 28.3], [-3.83, 4.2, 28.3], [-1.32, 6.74, 28.3], [0.55, 6.11, 26.73], [-1.96, 6.11, 26.72], [-3.21, 4.84, 26.72], [-1.33, 4.2, 25.17], [-3.84, 4.2, 25.14], [-1.33, 6.75, 25.14], [0.57, 6.09, 23.62], [-1.95, 6.09, 23.53], [-3.19, 4.84, 23.52], [-1.29, 4.17, 22.07], [-3.8, 4.11, 22.04], [-1.23, 6.7, 22.04], [-1.95, 8.65, 33.09], [-4.49, 8.6, 32.94], [-5.68, 7.41, 32.94], [-3.83, 6.74, 31.46], [-6.34, 6.73, 31.47], [-3.83, 9.28, 31.47], [-1.95, 8.64, 29.89], [-4.46, 8.64, 29.87], [-5.71, 7.37, 29.87], [-3.83, 6.74, 28.3], [-6.34, 6.74, 28.3], [-3.83, 9.28, 28.3], [-1.95, 8.64, 26.71], [-4.45, 8.64, 26.72], [-5.7, 7.37, 26.72], [-3.83, 6.74, 25.12], [-6.34, 6.73, 25.14], [-3.82, 9.28, 25.14], [-1.95, 8.65, 23.51], [-4.48, 8.65, 23.54], [-5.72, 7.4, 23.54], [-3.86, 6.78, 21.94], [-6.42, 6.77, 22.08], [-3.86, 9.37, 22.08]], "relaxed_positions_A": [[-0.94, 3.81, 7.33], [-2.82, 5.71, 7.23], [-0.94, 5.71, 9.36], [-2.82, 7.62, 10.16], [-2.82, 5.72, 12.31], [-0.94, 3.81, 12.32], [-0.94, 5.72, 14.5], [-2.82, 3.81, 15.23], [-0.91, 3.78, 17.03], [-2.8, 5.7, 17.57], [-2.8, 7.62, 19.58], [-1.08, 5.86, 19.94], [-0.94, 7.62, 7.33], [-2.82, 9.52, 7.23], [-4.7, 5.71, 9.36], [-6.58, 7.62, 10.16], [-2.82, 9.52, 12.31], [-0.94, 7.62, 12.32], [-4.7, 5.72, 14.5], [-2.82, 7.62, 15.23], [-0.93, 7.61, 16.94], [-2.85, 9.55, 17.63], [-6.49, 7.44, 19.98], [-4.7, 5.71, 19.59], [-4.7, 7.62, 7.33], [0.94, 1.9, 7.23], [-4.7, 9.52, 9.36], [0.94, 3.81, 10.16], [0.94, 1.9, 12.31], [-4.7, 7.62, 12.32], [-4.7, 9.52, 14.5], [-6.58, 7.62, 15.23], [-4.72, 7.64, 16.95], [0.96, 1.89, 17.96], [0.87, 3.88, 20.06], [-4.52, 9.43, 19.98], [2.82, 3.81, 7.33], [0.94, 5.71, 7.23], [-0.94, 1.9, 9.36], [-2.82, 3.81, 10.16], [0.94, 5.72, 12.31], [2.82, 3.81, 12.32], [-0.94, 1.9, 14.5], [0.94, 3.81, 15.23], [2.8, 3.83, 17.04], [0.94, 5.72, 17.88], [-2.97, 3.95, 19.94], [-1.01, 2.0, 20.07], [3.08, 3.56, 33.15], [0.53, 3.52, 33.01], [-0.65, 2.32, 33.01], [1.2, 1.65, 31.53], [-1.32, 1.64, 31.53], [1.2, 4.2, 31.53], [3.08, 3.56, 29.95], [0.57, 3.56, 29.93], [-0.69, 2.29, 29.93], [1.19, 1.65, 28.36], [-1.32, 1.65, 28.36], [1.19, 4.19, 28.36], [3.08, 3.56, 26.79], [0.56, 3.56, 26.79], [-0.69, 2.29, 26.79], [1.2, 1.65, 25.22], [-1.32, 1.65, 25.22], [1.19, 4.19, 25.22], [3.07, 3.57, 23.65], [0.57, 3.54, 23.64], [-0.67, 2.29, 23.65], [1.16, 1.69, 22.05], [-1.33, 1.61, 22.16], [1.23, 4.21, 22.16], [0.57, 6.1, 33.15], [-1.97, 6.06, 33.01], [-3.16, 4.86, 33.01], [-1.31, 4.19, 31.53], [-3.83, 4.18, 31.53], [-1.31, 6.74, 31.53], [0.57, 6.1, 29.95], [-1.94, 6.1, 29.93], [-3.19, 4.83, 29.93], [-1.31, 4.19, 28.36], [-3.83, 4.19, 28.36], [-1.31, 6.73, 28.36], [0.56, 6.1, 26.79], [-1.95, 6.1, 26.77], [-3.2, 4.83, 26.77], [-1.32, 4.2, 25.22], [-3.83, 4.19, 25.18], [-1.32, 6.74, 25.18], [0.58, 6.08, 23.64], [-1.95, 6.08, 23.57], [-3.18, 4.83, 23.57], [-1.27, 4.15, 22.09], [-3.8, 4.11, 22.08], [-1.23, 6.7, 22.08], [-1.94, 8.64, 33.15], [-4.48, 8.6, 33.01], [-5.67, 7.4, 33.01], [-3.82, 6.73, 31.53], [-6.34, 6.72, 31.53], [-3.82, 9.28, 31.53], [-1.94, 8.64, 29.95], [-4.45, 8.64, 29.93], [-5.7, 7.37, 29.93], [-3.82, 6.73, 28.36], [-6.33, 6.73, 28.36], [-3.82, 9.27, 28.36], [-1.94, 8.64, 26.77], [-4.45, 8.63, 26.78], [-5.7, 7.36, 26.78], [-3.82, 6.73, 25.18], [-6.33, 6.73, 25.19], [-3.82, 9.27, 25.19], [-1.94, 8.64, 23.54], [-4.48, 8.65, 23.59], [-5.71, 7.4, 23.59], [-3.85, 6.77, 22.0], [-6.43, 6.77, 22.11], [-3.86, 9.37, 22.11]], "largest_force_eV_per_A": 0.02}, "run_times": ["structure search with the learned potential PET-MAD and D3 (120 atoms): 147 s on 16 vCPUs (AMD EPYC).", "r²SCAN+rVV10 relaxation of a slab in our DFT code, 7 runs (48 to 120 atoms): 37 to 896 s each on 16 vCPUs (AMD EPYC, Intel Xeon).", "r²SCAN+rVV10 single point of a slab in our DFT code, 7 runs (48 to 120 atoms): 55 to 322 s each on 16 vCPUs (AMD EPYC, Intel Xeon)."]}